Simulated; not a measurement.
{"formula": "KEuSiS4", "space_group": "P2_1", "property": "relaxed structure and formation energy", "method": {"name": "r²SCAN", "program": "dft", "known_error": "On compounds other than oxides and halides in our tests, it missed measured formation enthalpies by 0.06 eV per atom and volumes by 1.6% on average. Its competing phases and elements may have used any of our builds. Put on one zero, their energies agreed within 0.13 meV per atom in nine of ten, but about one magnetic run in fifty ended in another state."}, "notes": ["A learned potential took the relaxation's first steps, and DFT finished it. No distortion of lower symmetry was looked for, except any that an order of spins or orbitals brings, so the crystal may be unstable against one.", "The hull is built from a list of measured and predicted phases of these elements, in the same method. Most of those were relaxed by a learned potential and then loosely by DFT, which in a few left the potential's cell as it was.", "A label such as S1 counts that element's sites, in the structure's order.", "r²SCAN puts Eu's filled 4f levels too high, which narrows the gap of a compound of divalent Eu or closes it, and its volume can be 5% too small. It also binds trivalent Eu too weakly, by about 0.6 eV for each Eu atom beyond its usual error, in our test against measurement.", "Beside the open 4f shell of trivalent Ce, Eu or Yb, the gap in r²SCAN usually opens at the 4f levels, and was 4 to 8 times too narrow in our tests on five oxides.", "r²SCAN can choose the wrong magnetic order, or give one to a crystal that really has none."], "caution": "Some of these results are doubtful; see the notes after them.", "structure": {"cell": {"a": 6.569, "b": 6.721, "c": 8.583, "beta": 107.27}, "sites": [["K", "2a", 0.2308, 0, 0.4341], ["Eu", "2a", 0.2665, 0.0304, 0.9449], ["Si", "2a", 0.2822, 0.482, 0.1807], ["S", "2a", 0.0856, 0.4328, 0.9378], ["S", "2a", 0.0894, 0.4787, 0.3373], ["S", "2a", 0.4833, 0.7539, 0.772], ["S", "2a", 0.4654, 0.7469, 0.2064]], "relaxed_in": "r²SCAN", "before_relaxation": {"source": "a measured one from the Crystallography Open Database", "space_group": "P2_1", "cell": {"a": 6.426, "b": 6.582, "c": 8.566, "beta": 107.83}, "sites": [["K", "2a", 0.2251, 0, 0.434], ["Eu", "2a", 0.2701, 0.02, 0.9493], ["Si", "2a", 0.2835, 0.4871, 0.18], ["S", "2a", 0.0858, 0.441, 0.9343], ["S", "2a", 0.0884, 0.4863, 0.3355], ["S", "2a", 0.4795, 0.751, 0.7733], ["S", "2a", 0.4811, 0.7504, 0.2095]]}}, "values": {"formation_energy_eV_per_atom": -1.484, "energy_above_hull_meV_per_atom": 0, "cohesive_energy_eV_per_atom": 4.27, "band_gap_eV": 0.06, "gap_is_direct": false, "least_direct_gap_eV": 0.08, "density_g_per_cm3": 3.19, "volume_Å3_per_atom": 25.85, "magnetic_order": "ferromagnetic", "kind_of_order_is_decided_in_this_method": false, "net_moment_μB_per_formula_unit": 6.0, "dimensions_of_bonding": 3, "is_polar": true, "nearest_neighbours_Å": {"Si–S": 2.1, "Eu–S": 2.84, "K–S": 3.28}, "neighbours": {"K": "8 S at 3.28 to 3.66 Å [1 more S at 4.31 Å]", "Eu": "7 S at 2.84 to 2.99 Å", "Si": "4 S (1 at 2.10, 2 at 2.12 and 1 at 2.13 Å) [SiS₄ tetrahedron, angles 103 to 114°]", "S1": "1 Si at 2.13 Å, 2 Eu at 2.86 and 2.95 Å and 1 K at 3.28 Å", "S2": "1 Si at 2.10 Å, 1 Eu at 2.84 Å and 3 K (1 at 3.28, 1 at 3.38 and 1 at 3.66 Å)", "S3 and S4": "1 Si at 2.12 Å, 2 Eu at 2.87 to 2.99 Å and 2 K at 3.30 to 3.55 Å"}, "shortest_distances_of_other_pairs_Å": {"Eu–Si": 3.46, "K–Si": 3.86}, "lowest_mixture_of_other_formulas": [{"formula": "K2Si2S5", "space_group": "C2/c", "share_of_atoms": 0.643, "formation_energy_eV_per_atom": -1.166, "structure_is_from": "OQMD"}, {"formula": "Eu3S4", "space_group": "I-43d", "share_of_atoms": 0.333, "formation_energy_eV_per_atom": -2.19, "structure_is_from": "the Materials Project"}, {"formula": "S", "share_of_atoms": 0.024}], "energy_above_that_mixture_meV_per_atom": -5}, "measured": ["Measured at 170 K: a = 6.426 Å, b = 6.582 Å, c = 8.566 Å and β = 107.83° (Evenson and Dorhout, Inorganic Chemistry, 2001; COD 4319634). The relaxed volume is 4.9% larger. In the measured cell, the relaxed fractional coordinates put every atom within 0.10 Å of its measured place.", "Measured: band gap 1.72 eV.", "Measured on KEuSiS4 (monoclinic): density 3.345 g/cm³ (170 K, calculated from X-ray cell, X-ray diffraction).", "Measured: volume 24.64 Å³/atom (170 K, diffraction)."], "notes_on_the_results": {"notes": ["Through its 7 S, Eu shares edges with 2 Eu and 3 Si, and corners with 2 Eu and 1 Si. Through its 4 S, Si shares edges with 3 Eu, and a corner with 1 Eu. That count leaves out K.", "The formation energy is relative to bcc K, distorted bcc Eu (antiferromagnetic in r²SCAN), diamond Si and orthorhombic S₈.", "Another structure of this formula, one built by analogy with a form of KLaSiS₄, in space group P2_1/m, lies 11 meV per atom above the crystal.", "The relaxed crystal is itself among the listed phases, one from the Materials Project, and the Materials Project or the COD lists a sample in its space group.", "Its Eu has a moment of about 6 μB, which marks it as trivalent, or nearly so. The real trivalent ion has no moment in its ground state, since its orbital moment, which is left out here, cancels its spin. r²SCAN also puts its one empty majority-spin 4f level at or just above the Fermi level, which closes any real gap or makes it far too narrow.", "The magnetic order is undecided, since the lowest states are too close to rank with confidence.", "The band gap is indirect, from Γ to a point near k = (0, 0.29, 0.5). Both edges of the gap belong to the majority spin. The least direct gap within one spin lies at the zone-boundary point k = (0, 0, 0.5). Here k is in the reciprocal axes of the conventional cell."]}, "run_times": {"relaxation_and_ground_state": ["r²SCAN single point (14 atoms, 24 k-points, spin-polarised): 32 s on 4 vCPUs (Intel Xeon).", "r²SCAN single point, 17 runs (spin-polarised): from 16 s (14 atoms, 120 k-points, light settings) to 70 s (14 atoms, 240 k-points) on 16 vCPUs, summing to 8.9 min.", "r²SCAN relaxation (14 atoms, 120 k-points, spin-polarised, 6 steps): 73 s on 16 vCPUs (Intel Xeon).", "r²SCAN single point with band energies, 2 runs (14 atoms, 240 k-points, spin-polarised): 54 s (bands at 29 k-points) and 86 s (bands at 193 k-points) on 16 vCPUs (AMD EPYC).", "Together these used 3.4 vCPU-hours."]}}